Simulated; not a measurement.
{"formula": "Pd5AgAu6", "space_group": "Cmmm", "property": "relaxed structure and formation energy", "method": {"name": "r²SCAN", "program": "dft", "known_error": "On alloys and other crystals with few anions or none in our tests, it missed measured formation enthalpies by 0.05 eV per atom and volumes by 1.5% on average. Its competing phases and elements may have used any of our builds. Put on one zero, their energies agreed within 0.13 meV per atom in nine of ten, but about one magnetic run in fifty ended in another state."}, "notes": ["A learned potential took the relaxation's first steps, and DFT finished it. No distortion of lower symmetry was looked for, except any that an order of spins or orbitals brings, so the crystal may be unstable against one.", "The values with spin–orbit coupling rest on a further run, with no atom moved. All the others leave it out.", "The hull is built from a list of measured and predicted phases of these elements, in the same method. Most of those were relaxed by a learned potential and then loosely by DFT, which in a few left the potential's cell as it was.", "In our tests the cohesive energies of 22 transition metals missed by 0.4 eV per atom on average, and a compound carries its elements' errors in proportion.", "The states at the Fermi level are averaged over about 0.1 eV.", "A label such as Pd1 counts that element's sites, in the structure's order.", "The formation energy is relative to fcc Pd (ferromagnetic in r²SCAN, unlike the real metal; the moments lower that metal by about 10 meV per Pd atom), fcc Ag and fcc Au.", "Our list of phases has no other structure of this formula, so none was compared."], "structure": {"cell": {"a": 4.044, "b": 12.113, "c": 8.002}, "sites": [["Pd", "2a", 0, 0, 0], ["Pd", "4i", 0, 0.3335, 0], ["Pd", "4j", 0, 0.333, 0.5], ["Ag", "2d", 0, 0, 0.5], ["Au", "4l", 0, 0.5, 0.247], ["Au", "8n", 0, 0.1676, 0.2487]], "relaxed_in": "r²SCAN", "before_relaxation": {"source": "a calculated one from the Alexandria database", "space_group": "Cmmm", "cell": {"a": 4.096, "b": 12.209, "c": 8.077}, "sites": [["Pd", "2a", 0, 0, 0], ["Pd", "4i", 0, 0.3335, 0], ["Pd", "4j", 0, 0.3328, 0.5], ["Ag", "2d", 0, 0, 0.5], ["Au", "4l", 0, 0.5, 0.2467], ["Au", "8n", 0, 0.1676, 0.2486]]}}, "values": {"formation_energy_eV_per_atom": -0.11, "energy_above_hull_meV_per_atom": 8, "cohesive_energy_eV_per_atom": 3.77, "band_gap_eV": 0.0, "states_at_fermi_level_per_eV_per_atom": 0.35, "unenhanced_sommerfeld_coefficient_mJ_per_K2_per_mol_of_atoms": 0.83, "density_g_per_cm3": 15.44, "volume_Å3_per_atom": 16.33, "magnetic_order": "none", "formation_energy_with_spin_orbit_eV_per_atom": -0.117, "band_gap_with_spin_orbit_eV": 0.0, "states_at_fermi_level_with_spin_orbit_per_eV_per_atom": 0.37, "dimensions_of_bonding": 3, "is_polar": false, "nearest_neighbours_Å": {"Pd–Au": 2.82, "Ag–Au": 2.86}, "neighbours": {"Pd1": "8 Au (4 at 2.83 and 4 at 2.84 Å) and 4 Pd at 2.86 Å [cuboctahedron]", "Pd2": "8 Au (2 at 2.82, 2 at 2.83 and 4 at 2.84 Å) and 4 Pd at 2.86 Å [cuboctahedron]", "Pd3": "8 Au (2 at 2.84, 4 at 2.85 and 2 at 2.86 Å), 2 Pd at 2.85 Å and 2 Ag at 2.86 Å [cuboctahedron]", "Ag": "8 Au at 2.86 Å and 4 Pd at 2.86 Å [cuboctahedron]", "Au1": "6 Pd (2 at 2.82, 2 at 2.83 and 2 at 2.86 Å), 2 Ag at 2.86 Å and 4 Au at 2.86 Å [cuboctahedron]", "Au2": "7 Pd (1 at 2.83, 4 at 2.84 and 2 at 2.85 Å), 4 Au (2 at 2.84 and 2 at 2.86 Å) and 1 Ag at 2.86 Å [cuboctahedron]"}, "lowest_mixture_of_other_formulas": [{"formula": "PdAu", "space_group": "I4_1/amd", "share_of_atoms": 0.5, "formation_energy_eV_per_atom": -0.111, "structure_is_from": "our own calculations"}, {"formula": "Pd2AgAu3", "space_group": "Fddd", "share_of_atoms": 0.5, "formation_energy_eV_per_atom": -0.126, "structure_is_from": "Alexandria"}], "energy_above_that_mixture_meV_per_atom": 8}, "notes_on_the_results": {"notes": ["The relaxed crystal is itself among the listed phases, one from Alexandria.", "No lower state came from starting with parallel or opposed spins."]}, "run_times": {"relaxation_and_ground_state": ["The learned potential PET-MAD, first guess at the structure, which DFT may not use (12 atoms): 13 s on 4 vCPUs (AMD EPYC).", "r²SCAN single point, 11 runs (12 atoms): from 13 s (144 k-points, light settings) to 42 s (144 k-points, spin-polarised, light settings) on 4 vCPUs (AMD EPYC), summing to 5.1 min.", "r²SCAN relaxation, 2 runs (12 atoms): 18 s (216 k-points, 7 steps) and 20 s (432 k-points, 5 steps) on 16 vCPUs (AMD EPYC).", "r²SCAN single point with band energies (12 atoms, 240 k-points, bands at 193 k-points): 17 s on 16 vCPUs (AMD EPYC).", "r²SCAN single point with density of states (12 atoms, 96 k-points, 768-point k-mesh for the density of states): 12 s on 16 vCPUs (AMD EPYC).", "r²SCAN+SOC single point with density of states (12 atoms, 96 k-points, 768-point k-mesh for the density of states): 44 s on 16 vCPUs (AMD EPYC).", "Together these used 51 vCPU-minutes."]}}